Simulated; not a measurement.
{"formula": "Zn2CoPoO6", "space_group": "C2/c", "property": "effective masses", "method": {"name": "r²SCAN+U without spin–orbit coupling or phonons, as the bare bands' conductivity masses, averaged over each edge's carriers at 300 K", "program": "The DFT code and BoltzTraP2 26.3.1", "known_error": "Our tests don't cover masses that fail their checks, or that are from a gap under 0.1 eV."}, "notes": ["Carrier masses, by BoltzTraP2 on the DFT code's bands in r²SCAN+U without spin–orbit coupling, whose gap is 0.07 eV. They are averaged over the carriers in all of a band edge's valleys at 300 K, with one relaxation time. Below, k is in the reciprocal axes of the conventional cell. The figures in these notes are only a guide, and aren't given as values.", "These masses can depend strongly on the U, and with the same U two codes differed by a quarter in one of our tests. Real carriers in such a crystal may hop as small polarons, which are left out.", "The remaining notes are on the crystal's structure and ground state.", "Nearly all the compounds of Po from which the hull is built are copies of like elements' compounds, so a missing competing phase is likelier than usual.", "The ground state's two gaps alone don't show whether spin–orbit coupling has inverted the bands.", "Without spin–orbit coupling, the gap in r²SCAN+U of a compound of Pb, Bi or Po can be far wider than the real one, as it is in PbTe and Bi₂Te₃.", "r²SCAN+U can choose the wrong magnetic order, or give one to a crystal that really has none."], "caution": "Some of these results are doubtful; see the notes after them.", "structure": {"cell": {"a": 9.838, "b": 9.198, "c": 5.434, "beta": 99.18}, "sites": [["Zn", "8f", 0.1905, 0.0958, 0.3074], ["Co", "4e", 0, 0.4123, 0.25], ["Po", "4e", 0, 0.7657, 0.25], ["O", "8f", 0.1085, 0.2536, 0.102], ["O", "8f", 0.1083, 0.4091, 0.6194], ["O", "8f", 0.1322, 0.0863, 0.6357]], "relaxed_in": "r²SCAN+U (U = 2.3 eV on Co)", "starting_structure": "a guess, made by putting other elements into another crystal's structure, with its cell estimated from like compounds, by learned potentials and a fit to DFT's volumes"}, "values": {"electron_mass_mₑ": null, "hole_mass_mₑ": null}, "ground_state": {"method": "r²SCAN+U", "program": "dft", "energy_above_hull_meV_per_atom": 79, "magnetic_order": "ferromagnetic", "kind_of_order_is_decided_in_this_method": false}, "notes_on_the_results": {"notes": ["Electrons, whose edge lies at Γ: 0.23 mₑ at 16° from c, 0.26 at 16° from the normal to the bc plane and 0.27 along b, with a harmonic mean of 0.25. Their density-of-states mass, that of one band with both spins which would hold as many carriers as all their valleys do, is 0.19 mₑ. At the edge's own wavevector, the next band of its spin lies 1.54 eV higher. Among the states within 0.1 eV of the edge, that vertical distance falls to about 1.33 eV. The other spin's edge lies about 0.02 eV higher.", "Holes, whose edge lies at the zone-boundary point k = (1, 0, 0): 2.78 mₑ along c, 12.5 along b and 21.1 normal to the bc plane, with a harmonic mean of 6.15. Their density-of-states mass, that of one band with both spins which would hold as many carriers as all their valleys do, is 3.83 mₑ. At the edge's own wavevector, the next band of its spin lies 0.46 eV lower. Among the states within 0.1 eV of the edge, that vertical distance falls to about 0.10 eV. The other spin's edge lies about 0.11 eV lower.", "With a gap under 0.1 eV the masses are unsure, since a slight error in the levels could close it, or change a light mass greatly.", "The remaining notes are on the crystal's structure and ground state.", "The magnetic order is undecided, since the lowest states are too close to rank with confidence."]}, "run_times": {"this_property": ["r²SCAN+U single point with band energies, 6 runs (20 atoms, 405 k-points, spin-polarised): from 2.8 min (bands at 88 k-points) to 6.0 min (bands at 320 k-points) on 16 vCPUs (Intel Xeon), summing to 27 min.", "BoltzTraP2, band interpolation and Boltzmann transport (20 atoms, 9 bands, 552 irreducible k-points): 38 s on 4 vCPUs (AMD EPYC).", "Together these used 7.2 vCPU-hours."]}}